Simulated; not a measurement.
{"material": "amorphous SiO₂/largely crystalline HfO₂ with an oxide layer of 50% Ac and 50% Ce, at 3.6×10¹⁴ cations/cm²", "family": "thinner and thicker dipole layers between amorphous silica and largely crystalline hafnia", "design": {"dopant": "Ce", "codopant": "Ac", "share": 50, "cations": 4}, "added_cations_1e14_per_cm2": {"Ac": 1.81, "Ce": 1.81}, "method": "Learned potentials made this structure. NEP89 quenched the two films, and PET-MAD relaxed them, and then, with every mass set to 25 u, melted the middle of the stack at 5000 K, held it at 3200 K for 4.5 ps, cooled it to 1400 K in 9 ps and then to 100 K, and relaxed it. r²SCAN at 500 eV (PAW, Γ point, dipole correction) then relaxed it for up to 12 steps, towards 0.12 eV/Å. Atoms tagged 0 stayed where the potentials put them, and those tagged 2 moved as one body. The undoped stacks' and crystalline oxides' values were calculated beforehand in the DFT code, with the same PAW files. A threshold shift is the vacuum step of a blank, which is the same stack with a layer of HfO₂, less this stack's. The blank's layer has as many cations as this one. What HSE06 adds to the blank is taken from a blank with eight. No cell was tested for whether bonds still join the silica to the hafnia.", "check_against_measurements": "At this dose the method failed its check. With La, Al and Y, mean shifts from the blank were 0.165 V off, where predicting no shift gives 0.166, though the three came out in the measured order. From the stack with no layer, which wasn't the check's zero, they were 0.05 V off. The measured values were interpolated or scaled from other doses, and the other elements and quantities are unchecked at this one. No measured shift was compared for Ac. No measured shift was compared for Ce.", "limits": "There is no silicon channel, gate metal or fixed charge, and the layer was put at the interface by hand. The potentials have no explicit long-range electrostatics. PET-MAD's energies favour large dipoles more than r²SCAN's do, so it probably exaggerates differences between layers. The slab's free faces can set its gap. The melt's height is fixed by an assumed volume for each oxide, which the added thickness mostly repeats.", "note": "This is one small glass. Its step scatters from glass to glass by 0.6 to 1.2 V, depending on the layer, so only the mean of many is a prediction. A state's shares are as the DFT code divides it among the atoms, and another division would give other shares.", "zero_of_the_shifts": "The blank only adds HfO₂ to HfO₂, which should shift nothing, yet its vacuum step lies 0.21 ± 0.05 V from that of the stack with no layer, for an unknown cause. So the zero of these shifts is unsure by about that much, and those from the blank were mostly more negative than the measured ones.", "threshold_shift_of_all_cells_V": {"mean": -0.385, "standard_error": 0.079, "cells": 124, "mean_from_the_stack_with_no_layer": -0.179}, "r2SCAN": {"vacuum_step_hafnia_less_silica_eV": -0.917, "slab_gap_eV": 1.664, "highest_filled_state_shares": {"O": 0.95, "Si": 0.02, "Hf": 0.02, "Ce": 0.0, "Ac": 0.01}, "lowest_empty_state_shares": {"O": 0.04, "Si": 0.0, "Hf": 0.0, "Ce": 0.95, "Ac": 0.0}, "threshold_shift_V": -0.332, "largest_force_left_eV_per_angstrom": 0.116, "dopants": {"Ac": {"effective_coordination_number": 5.8, "oxygen_bond_angstrom": 2.541, "share_of_its_oxygens_on_Si": 0.45, "share_of_its_oxygens_on_Hf": 0.55}, "Ce": {"effective_coordination_number": 3.14, "oxygen_bond_angstrom": 2.086, "share_of_its_oxygens_on_Si": 0.29, "share_of_its_oxygens_on_Hf": 0.71}}, "Si_O_Si_bridges": 43, "oxygens_on_one_Si": 10, "O_O_bonds": 0}, "structure_from_the_learned_potentials": {"cell_angstrom": [10.5, 10.5, 28.0], "elements": "O O O O O O O O O O Si O O Si O Si O Si Si Si O O Si O Si Si O O O O O O O O O Si Si Si Si O O O O Si Si Si Si O O O O O O Si O Si Si Si O Si Si O O O Si O O O O O O O Hf O O Hf O O O Hf Hf O Hf O Hf Hf Hf Hf O Hf O O Hf O O O Hf Hf Hf O O O O O O O O O O O O Hf Hf O Hf Hf O O O Hf O O Hf O O O O O Hf O O O O O O Hf O O Hf O O O O Hf O Ce Ac Ce O O O O O O Ac", "tags": "00000010100110011001011100111000000101111111001101010010101110101011111111121122221111221121212211222221111222121122121111112121212212212211222211111111111", "positions_angstrom": [[5.554, 1.892, 6.246], [6.562, 4.452, 5.738], [10.26, 9.547, 7.684], [0.335, 1.472, 8.803], [4.855, 10.169, 7.611], [3.696, 0.195, 5.27], [9.67, 4.227, 11.624], [0.95, 10.071, 5.357], [1.429, 8.116, 12.249], [6.982, 8.707, 7.712], [5.445, 3.518, 6.541], [5.008, 2.85, 15.253], [2.685, 2.326, 12.551], [2.313, 3.588, 6.174], [0.058, 5.784, 7.949], [3.417, 7.714, 9.617], [2.3, 5.588, 12.619], [0.138, 5.9, 6.335], [1.889, 1.726, 8.406], [8.366, 8.461, 18.108], [4.656, 7.613, 8.516], [1.958, 7.358, 8.97], [1.396, 6.832, 13.287], [7.995, 3.677, 9.619], [2.177, 0.62, 5.73], [10.296, 10.442, 9.012], [7.147, 3.871, 12.082], [1.459, 0.162, 12.705], [8.862, 1.797, 11.481], [8.821, 9.131, 5.653], [3.919, 3.954, 6.083], [5.776, 3.847, 8.131], [0.394, 7.495, 5.985], [2.238, 0.575, 7.339], [6.264, 9.827, 5.47], [4.664, 10.032, 11.036], [7.304, 8.705, 6.098], [3.457, 2.314, 11.133], [0.868, 6.183, 9.298], [10.363, 6.253, 13.096], [8.822, 10.466, 9.725], [6.292, 5.54, 10.194], [3.418, 9.212, 10.269], [2.942, 5.243, 11.151], [7.601, 5.665, 6.181], [6.919, 4.729, 8.935], [8.549, 0.132, 11.346], [4.628, 1.176, 11.093], [7.612, 5.646, 7.803], [3.753, 6.576, 10.723], [9.173, 5.46, 5.734], [9.668, 9.668, 12.084], [2.057, 3.175, 7.722], [10.387, 9.056, 6.141], [0.797, 9.779, 10.145], [5.102, 0.3, 6.127], [6.699, 5.454, 11.768], [5.566, 8.991, 8.477], [1.727, 5.022, 10.062], [0.776, 9.546, 11.772], [8.388, 3.288, 11.145], [7.103, 7.134, 5.644], [5.85, 5.943, 13.016], [1.957, 2.213, 5.308], [9.621, 5.896, 11.724], [1.336, 4.87, 5.824], [5.841, 9.515, 9.991], [8.076, 6.365, 11.872], [3.882, 3.914, 11.034], [10.218, 6.58, 10.387], [2.638, 1.857, 9.813], [7.199, 10.265, 12.057], [4.832, 2.821, 17.376], [9.729, 8.902, 17.31], [8.339, 7.039, 18.884], [1.373, 7.223, 21.197], [9.713, 1.27, 14.042], [8.351, 4.49, 18.684], [8.373, 5.858, 22.673], [10.123, 4.558, 22.302], [4.876, 1.974, 21.2], [4.876, 5.855, 22.669], [10.258, 5.376, 18.544], [6.613, 1.45, 17.153], [1.563, 2.902, 17.228], [9.802, 10.296, 15.345], [6.621, 9.807, 22.299], [6.626, 4.562, 22.3], [1.495, 4.344, 18.823], [6.555, 0.217, 18.641], [6.622, 8.334, 20.907], [3.175, 4.086, 17.029], [1.372, 1.972, 21.202], [1.358, 6.887, 19.033], [1.372, 8.663, 22.722], [8.371, 0.605, 22.677], [5.022, 8.001, 17.064], [10.191, 0.163, 18.653], [10.121, 9.809, 22.3], [3.124, 3.084, 20.916], [10.123, 3.084, 20.914], [8.37, 8.664, 22.719], [4.877, 3.414, 22.727], [3.141, 7.132, 17.132], [1.488, 9.584, 18.3], [4.952, 6.936, 19.037], [4.84, 4.368, 18.849], [4.87, 0.605, 22.672], [10.123, 8.334, 20.91], [3.123, 8.335, 20.91], [3.198, 1.39, 17.032], [8.373, 7.222, 21.195], [3.117, 5.613, 18.591], [6.174, 6.407, 16.69], [4.872, 7.223, 21.196], [3.124, 4.558, 22.302], [1.302, 1.612, 18.942], [1.374, 5.854, 22.671], [6.956, 8.912, 17.442], [6.518, 5.491, 18.53], [1.166, 9.598, 15.553], [1.476, 2.377, 15.192], [1.236, 7.839, 16.769], [8.169, 3.386, 15.249], [8.374, 3.415, 22.727], [8.41, 1.691, 19.086], [10.12, 5.806, 20.715], [4.806, 8.995, 15.355], [8.373, 1.972, 21.202], [4.86, 1.606, 19.095], [1.372, 3.412, 22.73], [3.116, 0.556, 20.716], [10.216, 3.673, 17.207], [3.123, 5.807, 20.716], [10.119, 0.556, 20.717], [3.071, 0.243, 18.669], [4.873, 8.663, 22.723], [6.62, 0.557, 20.716], [8.348, 2.856, 17.345], [4.716, 9.646, 18.346], [1.37, 0.604, 22.674], [6.625, 5.806, 20.712], [6.626, 3.085, 20.913], [3.122, 9.81, 22.3], [8.361, 9.161, 14.847], [6.428, 4.205, 14.826], [6.599, 8.514, 13.575], [0.614, 2.494, 13.335], [10.446, 6.386, 16.878], [9.676, 1.072, 16.936], [6.541, 3.941, 17.114], [4.605, 9.568, 12.579], [1.699, 7.159, 14.799], [8.407, 9.674, 19.216], [3.19, 0.163, 14.449]]}, "structure_after_r2SCAN": {"cell_angstrom": [10.5, 10.5, 28.0], "elements": "O O O O O O O O O O Si O O Si O Si O Si Si Si O O Si O Si Si O O O O O O O O O Si Si Si Si O O O O Si Si Si Si O O O O O O Si O Si Si Si O Si Si O O O Si O O O O O O O Hf O O Hf O O O Hf Hf O Hf O Hf Hf Hf Hf O Hf O O Hf O O O Hf Hf Hf O O O O O O O O O O O O Hf Hf O Hf Hf O O O Hf O O Hf O O O O O Hf O O O O O O Hf O O Hf O O O O Hf O Ce Ac Ce O O O O O O Ac", "tags": "00000010100110011001011100111000000101111111001101010010101110101011111111121122221111221121212211222221111222121122121111112121212212212211222211111111111", "positions_angstrom": [[5.554, 1.892, 6.246], [6.562, 4.452, 5.738], [10.26, 9.547, 7.684], [0.335, 1.472, 8.803], [4.855, 10.169, 7.611], [3.696, 0.195, 5.27], [9.718, 4.202, 11.548], [0.95, 10.071, 5.357], [1.453, 8.056, 12.155], [6.982, 8.707, 7.712], [5.445, 3.518, 6.541], [5.111, 2.629, 15.029], [2.758, 2.301, 12.472], [2.313, 3.588, 6.174], [0.058, 5.784, 7.949], [3.415, 7.728, 9.594], [2.311, 5.486, 12.49], [0.138, 5.9, 6.335], [1.889, 1.726, 8.406], [8.504, 8.201, 17.851], [4.656, 7.613, 8.516], [1.959, 7.376, 8.945], [1.459, 6.744, 13.163], [8.013, 3.667, 9.57], [2.177, 0.62, 5.73], [10.296, 10.442, 9.012], [7.197, 3.814, 12.019], [1.488, 0.132, 12.61], [8.957, 1.786, 11.417], [8.821, 9.131, 5.653], [3.919, 3.954, 6.083], [5.776, 3.847, 8.131], [0.394, 7.495, 5.985], [2.238, 0.575, 7.339], [6.264, 9.827, 5.47], [4.707, 10.036, 10.98], [7.304, 8.705, 6.098], [3.529, 2.299, 11.063], [0.895, 6.182, 9.27], [10.405, 6.206, 13.052], [8.822, 10.448, 9.705], [6.291, 5.534, 10.183], [3.445, 9.234, 10.217], [2.984, 5.2, 11.038], [7.601, 5.665, 6.181], [6.919, 4.729, 8.935], [8.583, 0.125, 11.326], [4.708, 1.18, 11.003], [7.612, 5.646, 7.803], [3.756, 6.571, 10.676], [9.173, 5.46, 5.734], [9.699, 9.622, 12.029], [2.057, 3.175, 7.722], [10.387, 9.056, 6.141], [0.822, 9.753, 10.091], [5.102, 0.3, 6.127], [6.73, 5.394, 11.737], [5.566, 8.991, 8.477], [1.772, 4.99, 9.949], [0.806, 9.495, 11.705], [8.446, 3.261, 11.078], [7.103, 7.134, 5.644], [5.855, 5.837, 12.972], [1.957, 2.213, 5.308], [9.659, 5.856, 11.688], [1.336, 4.87, 5.824], [5.892, 9.498, 9.976], [8.106, 6.304, 11.843], [3.947, 3.89, 10.915], [10.257, 6.566, 10.372], [2.653, 1.82, 9.796], [7.23, 10.332, 12.048], [4.961, 2.57, 17.141], [9.875, 8.658, 17.077], [8.476, 6.773, 18.614], [1.515, 6.944, 20.923], [9.73, 1.144, 13.9], [8.484, 4.222, 18.422], [8.515, 5.578, 22.399], [10.265, 4.279, 22.028], [5.018, 1.695, 20.926], [5.018, 5.575, 22.395], [10.383, 5.123, 18.273], [6.748, 1.175, 16.858], [1.69, 2.652, 17.027], [9.955, 10.062, 15.089], [6.763, 9.527, 22.025], [6.768, 4.282, 22.026], [1.625, 4.087, 18.585], [6.709, -0.043, 18.364], [6.764, 8.055, 20.633], [3.307, 3.839, 16.789], [1.514, 1.693, 20.927], [1.488, 6.627, 18.77], [1.514, 8.384, 22.448], [8.513, 0.326, 22.403], [5.14, 7.742, 16.839], [10.32, -0.101, 18.393], [10.263, 9.529, 22.026], [3.266, 2.804, 20.642], [10.265, 2.805, 20.64], [8.512, 8.384, 22.445], [5.019, 3.135, 22.452], [3.282, 6.879, 16.915], [1.634, 9.321, 18.079], [5.107, 6.667, 18.781], [4.974, 4.105, 18.61], [5.012, 0.326, 22.398], [10.265, 8.055, 20.636], [3.265, 8.056, 20.636], [3.332, 1.146, 16.806], [8.515, 6.943, 20.921], [3.252, 5.343, 18.325], [6.287, 6.126, 16.409], [5.014, 6.943, 20.921], [3.266, 4.279, 22.028], [1.441, 1.342, 18.698], [1.516, 5.574, 22.396], [7.089, 8.639, 17.201], [6.658, 5.228, 18.272], [1.309, 9.406, 15.363], [1.56, 2.141, 15.014], [1.369, 7.617, 16.57], [8.298, 3.276, 15.018], [8.516, 3.136, 22.453], [8.527, 1.417, 18.807], [10.262, 5.526, 20.44], [4.913, 8.814, 15.207], [8.515, 1.692, 20.928], [5.014, 1.333, 18.828], [1.514, 3.133, 22.456], [3.258, 0.277, 20.442], [10.351, 3.424, 16.959], [3.265, 5.528, 20.442], [10.261, 0.277, 20.443], [3.218, -0.036, 18.424], [5.015, 8.383, 22.449], [6.762, 0.277, 20.442], [8.484, 2.607, 17.068], [4.855, 9.373, 18.126], [1.512, 0.324, 22.4], [6.767, 5.527, 20.438], [6.768, 2.806, 20.639], [3.264, 9.53, 22.026], [8.533, 8.885, 14.685], [6.511, 4.074, 14.658], [6.653, 8.421, 13.447], [0.641, 2.339, 13.189], [10.572, 6.152, 16.63], [9.801, 0.821, 16.688], [6.667, 3.669, 16.893], [4.644, 9.55, 12.498], [1.865, 6.98, 14.656], [8.545, 9.403, 18.969], [3.358, 0.163, 14.352]]}, "run_times": ["melt and quench of 2 cells with the learned potential PET-MAD, 64 runs (155 atoms): 1,849 to 4,348 s each on 4 vCPUs (AMD EPYC, Intel Xeon).", "r²SCAN relaxation, 128 runs (155 atoms): 403 to 8,822 s each on 16 vCPUs (AMD EPYC, Intel Xeon).", "HSE06 single point, 4 runs (155 atoms): 722 to 1,228 s each on 16 vCPUs (AMD EPYC, Intel Xeon)."]}